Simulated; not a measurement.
{"formula": "Cs3Ag2PdCl9", "space_group": "P-3m1", "property": "band gap", "method": {"name": "HSE06, without phonons or spin–orbit coupling", "program": "dft", "known_error": "In our tests HSE06 closed several narrow gaps, of up to 0.3 eV, and an optical one of 0.75 eV. A zero can also be false where the real crystal has a lower symmetry."}, "notes": ["The calculation keeps the crystal's symmetry, so it could miss a gap that needs orbitals or charges to order, or atoms to pair.", "The remaining notes are on the crystal's structure and ground state.", "r²SCAN+rVV10 puts Cu's and Ag's filled d levels too high, so such a compound's gap is typically 1 to 2 eV too narrow, and can close."], "values": {"band_gap_eV": 0.0}, "structure": {"cell": {"a": 7.19, "c": 8.762}, "sites": [["Cs", "1a", 0, 0, 0], ["Cs", "2d", "1/3", "2/3", 0.3253], ["Ag", "2d", "1/3", "2/3", 0.8276], ["Pd", "1b", 0, 0, 0.5], ["Cl", "3e", 0.5, 0, 0], ["Cl", "6i", 0.1592, 0.8408, 0.6574]], "relaxed_in": "r²SCAN+rVV10", "starting_structure": "a calculated one from the Alexandria database"}, "ground_state": {"method": "r²SCAN+rVV10", "program": "dft", "energy_above_hull_meV_per_atom": 4, "band_gap_eV": 0.0, "magnetic_order": "none"}, "notes_on_the_results": {"notes": ["The valence and conduction bands overlap, by at least 0.03 eV."]}, "run_times": {"this_property": ["HSE06 single point with band energies (15 atoms, 36 k-points, bands at 5 k-points): 45 s on 16 vCPUs (Intel Xeon).", "HSE06 single point (15 atoms, 36 k-points): 28 s on 16 vCPUs (Intel Xeon).", "Together these used 19 vCPU-minutes."]}}